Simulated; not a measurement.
{"material": "amorphous Al₅₄P₂₄Si₂₂ oxide", "family": "silicate glasses and oxynitrides", "design": {"base": "Al", "second": "Si", "second_percent": 22, "third": "P", "third_percent": 24, "fourth": null, "fourth_percent": 0, "nitrogen": 0}, "nominal_atomic_percent": {"Al": 18.95, "O": 64.91, "P": 8.42, "Si": 7.72}, "method": "The learned potential PET-MAD-S 1.6 cooled 6 melts of about 101 atoms (starting temperature 3400 to 4200 K) at 75 to 92 K/ps, with its pressure corrected to DFT's, to 45% of their starting temperature, and then to 300 K in a few ps. r²SCAN+rVV10 then relaxed each glass's atoms and volume at 0 K. Springs kept the hot anions from pairing. So fast a quench leaves more disorder than a real glass has, and the composition may really crystallise or unmix. VASP then calculated the cells in r²SCAN+rVV10 at one k-point, without spin. A cell counts as relaxed if no force is over 0.15 eV/Å. A learned potential proposes how the ions follow a strain or a field, and directions in which it slides are pinned. That can leave one cell's modulus a fifth too high. The moduli are Voigt's averages, an upper bound. Neighbours are counted within 1.32 times the cation's usual distance to its three nearest anions, and their means are over the cations. The mean bond length averages each kind of bond's median. The formation energy is from the elements' crystals and molecules, whose runs had their own cutoff and k-meshes, with no correction. The electrons' responses are plain r²SCAN's. The spectrum is of independent electrons on a finer mesh, with the empty bands raised by HSE06's shift. Tauc's line is fitted where α is 30,000 to 200,000 per cm, and no gap is given where it ends well below the cells' lowest transitions. The index is at 633 nm, from ε∞ in a finite field, with that spectrum's dispersion.", "check_against_measurements": {"summary": "Against measurements on dense films and bulk glasses of oxides and oxynitrides, this method's mean error, and its root-mean-square error in a change, were: density 1% low and 5% (45 cases); Young's modulus 18% low and 21% (29 cases); index 1% high and 3% (34 cases); dielectric constant κ 3% low and 37% (76 cases); Tauc gap 13% low and 23% (31 cases, and 1 with no value). Over amorphous materials of all sorts, they were 1% high and 2% for 50 bond lengths, and 1% high and 13% for 53 coordination numbers. No formation energy or thermal conductivity was compared.", "properties": {"density": {"bar": "met", "least_change_taken_as_resolved": "12%"}, "Young's modulus": {"bar": "missed, with an error in a change of 21% (23% among films), against a bar of 11% and 64% for predicting no change", "least_change_taken_as_resolved": "26%"}, "refractive index": {"bar": "missed, with an error in a change of 4.1% among films, against a bar of 3.5% and 19% for predicting no change", "least_change_taken_as_resolved": "7%"}, "dielectric constant κ": {"bar": "missed, with an error in a change of 37% (45% among films), against a bar of 15% and 90% for predicting no change", "least_change_taken_as_resolved": "45%"}, "Tauc gap": {"bar": "missed, with an error in a change of 23%, against a bar of 9% and 39% for predicting no change", "least_change_taken_as_resolved": "26%"}, "mean bond length": {"bar": "missed, with an error in a change of 2.7% among films, against a bar of 2% and 22% for predicting no change", "least_change_taken_as_resolved": "4%"}, "mean coordination number": {"bar": "missed, with an error in a change of 13% (15% among films), against a bar of 10% and 69% for predicting no change", "least_change_taken_as_resolved": "17%"}}}, "density_g_per_cm3": {"mean": 2.536, "standard_error": 0.049, "cells": 6}, "youngs_modulus_gpa": {"mean": 82.832, "standard_error": 3.647, "cells": 6}, "refractive_index": {"mean": 1.533, "standard_error": 0.015, "cells": 4}, "static_dielectric_constant": {"mean": 5.174, "standard_error": 0.307, "cells": 4}, "tauc_gap_ev": {"mean": 6.617, "standard_error": 0.132, "cells": 4}, "mean_coordination": {"mean": 4.146, "standard_error": 0.019, "cells": 6}, "mean_bond_length_angstrom": {"mean": 1.687, "standard_error": 0.003, "cells": 6}, "formation_energy_ev_per_atom": {"mean": -2.928, "standard_error": 0.006, "cells": 6}, "reuss_lower_bound_on_youngs_modulus_gpa": 75.821, "neighbours": {"Al": {"O": {"number": 4.27, "median_distance_angstrom": 1.78}}, "O": {"Al": {"number": 1.246, "median_distance_angstrom": 1.78}, "P": {"number": 0.518, "median_distance_angstrom": 1.527}, "Si": {"number": 0.477, "median_distance_angstrom": 1.618}}, "P": {"O": {"number": 4.0, "median_distance_angstrom": 1.527}}, "Si": {"O": {"number": 4.0, "median_distance_angstrom": 1.618}}}, "spectrum": {"note": "Near and below the gap it includes the defect states that so fast a quench leaves.", "photon_energy_ev": [5.6, 6.1, 6.6, 7.1, 7.6, 8.1, 8.6, 9.1, 9.6], "epsilon_2": [0.001, 0.007, 0.023, 0.061, 0.14, 0.248, 0.425, 0.604, 0.84]}, "notes_on_the_results": {"remarks": ["HSE06's highest filled and lowest empty levels at Γ, which may be a defect's, lie 5.86, 6.02, 5.49, 5.52 eV apart in the cells. It puts the six levels on each side of the gap 1.14 eV further apart, on average, than r²SCAN does.", "Tauc's line is fitted to the cells' mean r²SCAN spectrum of independent electrons, raised by that much, where α is 30,000 to 200,000 cm⁻¹. α first reaches 10,000 cm⁻¹ at 6.90 eV and 100,000 cm⁻¹ at 8.60 eV.", "The cells' own indices are 1.529, 1.552, 1.492, 1.556, and those cells' mean density is 2.552 g/cm³."]}, "run_times": ["melt and quench on the learned potential PET-MAD-S 1.6 (with VASP's single points, to correct its pressure), 6 runs (97 to 103 atoms): 3,899 to 9,218 s each on 4 vCPUs (AMD EPYC, Intel Xeon).", "r²SCAN+rVV10 relaxation in VASP, 6 runs (97 to 103 atoms): 270 to 427 s each on 16 vCPUs (AMD EPYC, Intel Xeon).", "r²SCAN response to a field in VASP, 4 runs (102 to 103 atoms): 1,084 to 2,346 s each on 16 vCPUs (AMD EPYC, Intel Xeon).", "r²SCAN response to a field in VASP (again, by damped steps, as the Born charges had missed their sum rule), 3 runs (102 to 103 atoms): 1,582 to 2,778 s each on 16 vCPUs (AMD EPYC).", "r²SCAN+rVV10 force constants in VASP, 4 runs (102 to 103 atoms): 581 to 768 s each on 16 vCPUs (AMD EPYC).", "r²SCAN+rVV10 elastic constants in VASP, 6 runs (97 to 103 atoms): 599 to 1,877 s each on 16 vCPUs (AMD EPYC, Intel Xeon).", "HSE06 levels in VASP, 4 runs (102 to 103 atoms): 97 to 225 s each on 16 vCPUs (AMD EPYC, Intel Xeon).", "r²SCAN optical spectrum in VASP, 4 runs (102 to 103 atoms): 417 to 1,060 s each on 16 vCPUs (AMD EPYC)."]}